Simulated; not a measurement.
{"formula": "Mn5Si3", "space_group": "P6_3/mcm", "property": "optical response and colour of a metal", "method": {"name": "r²SCAN", "program": "dft", "known_error": "In our tests on 21 metals, its reflectance near 633 nm missed the measured one by 4 percentage points in the median, but by 19 to 28 in copper, TiN and AuAl₂, and in an earlier test by 38 in VN."}, "notes": ["The spectrum is that of independent particles, without local fields or spin–orbit coupling. The free electrons' damping isn't calculated, but taken as 0.1 eV. The transitions between bands are smeared by 0.1 eV, and their lifetimes, which would smooth peaks and dips, are left out.", "A reflectance is a flat surface's at normal incidence, and the colour is that of its mirror reflection in daylight. They and ε are means over polarisations. The film is free-standing and has that mean ε, and the sunlight is AM1.5G. The sphere is far smaller than the wavelength, and a value for a range is a mean over photon energy.", "These are the figures of the magnetic order that is given, and can change much with that order. The plasma energy and colour can be far off if the moments are false.", "The lowest plasmon is taken as the first energy at which ε₁ rises through zero with an ε₂ under 2, or under 5 if that zero is sharp. The strongest peak of energy loss can lie far higher. Over 8 eV ε₁ often grazes zero, so the plasmon can be many eV wide, and another zero could have counted. Its energy hasn't been tested against measurement.", "The remaining notes are on the crystal's structure and ground state.", "r²SCAN can give a metal moments that are too large, or that the real one lacks, and can choose the wrong order.", "r²SCAN's large moments on Mn made several metals' volumes over 5% too large in our tests."], "structure": {"cell": {"a": 6.961, "c": 4.822}, "sites": [["Mn", "4d", "1/3", "2/3", 0], ["Mn", "6g", 0.2428, 0, 0.25], ["Si", "6g", 0.5999, 0, 0.25]], "relaxed_in": "r²SCAN", "starting_structure": "a measured one from the Crystallography Open Database"}, "values": {"unscreened_plasma_energy_of_free_electrons_eV": 3.36, "least_unscreened_plasma_energy_over_polarisations_eV": 3.01, "polarisation_of_plasmon_and_onset": "along c", "lowest_plasmon_eV": 19.92, "interband_onset_eV": null, "reflectance_percent": {"450 nm": 49, "550 nm": 51, "633 nm": 54, "650 nm": 54}, "permittivity_at_633_nm": {"ε1": 1.5, "ε2": 21}, "interband_ε2": {"0.5 eV": 47, "0.75 eV": 29, "1 eV": 29, "1.25 eV": 25, "1.5 eV": 24, "2 eV": 21, "3 eV": 12, "5 eV": 7.9}, "colour_CIELAB": {"L*": 77, "a*": 1, "b*": 3, "C*": 3}, "sunlight_absorbed_by_an_opaque_piece_percent": 46, "daylight_through_a_10_nm_film_percent": 25, "width_of_hyperbolic_range_eV": 0.0, "absorption_of_a_small_sphere_in_water_um2_per_um3": {"400 to 700 nm": 16, "700 to 1350 nm": 5.2}, "mean_interband_ε2_from_800_to_2500_nm": 29}, "ground_state": {"method": "r²SCAN", "program": "dft", "energy_above_hull_meV_per_atom": 0, "magnetic_order": "ferromagnetic"}, "notes_on_the_results": {"notes": ["The free electrons' plasma energy is 3.36 eV (3.0 across c and 4.0 along c). The plasmon is given for light polarised along c, where the crystal conducts best. That polarisation's ε₁ first rises through zero at 0.81 eV, but with an ε₂ of 22 that is too damped to count as a plasmon. The lowest zero that is sharp, or has little loss, is the plasmon at 19.92 eV.", "For light polarised along c, the ε₂ of the transitions between bands is already over 1 at 0.3 eV, the lowest energy that is looked at, so no onset is given. A clear window, in which it stays under 1 just above the plasmon, is looked for only where the plasmon lies under 5 eV.", "At 633 nm, depending on the polarisation, it reflects 55% across c and 52% along c, a contrast of 3 points.", "The absorption of a small sphere of it in water has no strong, clear peak between 0.5 and 5 eV, but rises to 43 μm² per μm³ by 5 eV. The sphere's plasmon needs ε₁ near −3.5 and a small ε₂.", "From 2.53 eV to 3.01 eV, ε₁ is negative for one polarisation and positive for another, and that is the widest of several such stretches. But to count as hyperbolic it has to be larger in size than ε₂ in both, and no such range is 0.05 eV wide. Within that stretch it comes nearest at 2.76 eV, where ε is −1.7 + 14i across c and 1.8 + 14i along c."]}, "run_times": {"this_property": ["r²SCAN single point with independent-particle optics (16 atoms, 490 k-points, 115 empty bands, spin-polarised): 34 min on 16 vCPUs (AMD EPYC)."]}}